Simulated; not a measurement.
{"formula": "K4Ca(CN2)3", "space_group": "Im-3m", "property": "refractive index and optical absorption", "method": {"name": "r²SCAN by independent particles, moved to HSE06's gap, without excitons, local fields, phonons or spin–orbit coupling", "program": "dft", "known_error": "In our tests on 54 crystals with direct gaps over 1.2 eV, it missed the refractive index measured below the gap by 3% on average, while Abbe numbers were about a quarter too high, and absorption near the edge was often only half the measured."}, "notes": ["The remaining notes are on the crystal's structure and ground state.", "The gap in r²SCAN is typically 20 to 30% too narrow, by our tests."], "caution": "The crystal's structure or ground state is in some doubt; see the notes after the results.", "structure": {"cell": {"a": 7.632}, "sites": [["K", "8c", 0.25, 0.25, 0.25], ["Ca", "2a", 0, 0, 0], ["C", "6b", 0, 0.5, 0.5], ["N", "12e", 0.3379, 0, 0]], "relaxed_in": "r²SCAN", "starting_structure": "a calculated one, made by putting other elements into a structure from the Materials Project or the Crystallography Open Database and relaxing it with the learned potential PET-OMat"}, "values": {"refractive_index_at_long_wavelengths": 1.78, "electronic_permittivity": 3.16, "refractive_index_at_589_nm": 1.82, "abbe_number": 27, "onset_of_direct_absorption_at_1_per_μm_eV": 5.29, "onset_above_band_gap_eV": 0.37, "onset_of_direct_absorption_at_10_per_μm_eV": 5.34, "direct_absorption_at_589_nm_per_μm": 0, "efficiency_of_an_ideal_solar_cell_0.5_μm_thick_by_direct_absorption_percent": 0.0}, "ground_state": {"method": "r²SCAN", "program": "dft", "energy_above_hull_meV_per_atom": 41, "magnetic_order": "none"}, "notes_on_the_results": {"notes": ["Every transition is moved up by 0.95 eV, which makes the least direct gap 5.25 eV, as in HSE06. The band gap in HSE06 is 4.92 eV, and without phonons nothing is absorbed between the two.", "The transition across r²SCAN's least direct gap, at N, is forbidden or nearly so: its Kane energy 2|p|²/m is under 0.01 eV. The first transition at that point whose mean Kane energy is 1 eV or more lies 0.07 eV higher. But absorption is strong just above that gap, so the transition across the least direct gap doesn't describe the edge.", "Up to 12 eV, the mean ε₂, smoothed by 0.1 eV, has peaks of 6.3 at 5.7 eV, 2.5 at 8.0 eV and 2.3 at 10.2 eV.", "The onsets share the error of HSE06's gap. In our tests on crystals other than halides to which it gave 4 to 6 eV, HSE06 missed 14 measured band gaps by 0.4 eV on average, nearly always too narrow, and 28 edges of absorption by as much, either way.", "The remaining notes are on the crystal's structure and ground state.", "The crystal lies 41 meV per atom above another structure of this formula, one from our own calculations in space group R-3m."]}, "run_times": {"this_property": ["HSE06 single point with band energies (14 atoms, 3×3×3 k-mesh, bands at 4 k-points): 9 s on 16 vCPUs (Intel Xeon).", "r²SCAN single point with independent-particle optics (14 atoms, 5×5×5 k-mesh, 96 bands, k·p interpolation between the k-points): 23 s on 4 vCPUs (Intel Xeon).", "r²SCAN single point with independent-particle optics (14 atoms, 5×5×5 k-mesh, 1 k-point for the optics, 31 empty bands): 15 s on 4 vCPUs (Intel Xeon).", "Together these used 4.9 vCPU-minutes."]}}